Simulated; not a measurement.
{"formula": "Y2CrVO8", "space_group": "F222", "property": "effective masses", "method": {"name": "r²SCAN+U without spin–orbit coupling or phonons, as the bare bands' conductivity masses, averaged over each edge's carriers at 300 K", "program": "The DFT code and BoltzTraP2 26.3.1"}, "notes": ["A carrier's mass is the harmonic mean over directions.", "The distance to the next band is the least at one k-point, among the states within 0.1 eV of the edge.", "A density-of-states mass is that of one band with both spins which would hold as many carriers.", "The moments are held in their order, which a real crystal may have lost at 300 K. Another order, even of nearly the same energy, can halve or double a heavy mass.", "These masses can depend strongly on the U, and with the same U two codes differed by a quarter in one of our tests. Real carriers in such a crystal may hop as small polarons, which are left out.", "Coordinates of k are in the reciprocal axes of the conventional cell.", "The remaining notes are on the crystal's structure and ground state.", "r²SCAN+U can choose the wrong magnetic order, or give one to a crystal that really has none.", "With a U, an order of the d orbitals can distort a crystal far more than it really does."], "caution": "Some of these results are doubtful; see the notes after them.", "values": {"electron_mass_mₑ": 2.8, "electron_masses_by_direction_mₑ": {"along a": 2.0, "along c": 2.5, "along b": 5.4}, "electron_density_of_states_mass_mₑ": 1.9, "effective_density_of_conduction_states_at_300_K_per_cm3": 6.3e+19, "conduction_bottom_at": "Γ", "distance_to_the_next_conduction_band_of_its_spin_eV": 1.36, "distance_to_the_conduction_bottom_of_the_other_spin_eV": 0.69, "hole_mass_mₑ": 5.9, "hole_masses_by_direction_mₑ": {"along a": 2.8, "along b": 11, "along c": 16}, "hole_density_of_states_mass_mₑ": 5.6, "effective_density_of_valence_states_at_300_K_per_cm3": 3.3e+20, "valence_top_at": "near k = (0.42, 1, 0)", "distance_to_the_next_valence_band_of_its_spin_eV": 2.01, "distance_to_the_valence_top_of_the_other_spin_eV": 2.03}, "structure": {"cell": {"a": 6.266, "b": 10.028, "c": 10.113}, "sites": [["Y", "4a", 0, 0, 0], ["Y", "4c", 0.25, 0.25, 0.25], ["Cr", "4b", 0, 0, 0.5], ["V", "4d", 0.25, 0.25, 0.75], ["O", "16k", 0.0752, 0.1568, 0.8407], ["O", "16k", 0.1731, 0.0953, 0.4125]], "relaxed_in": "r²SCAN+U (U = 1 eV on Cr and 1 eV on V)", "starting_structure": "a calculated one, made by putting other elements into a structure from the Materials Project or the Crystallography Open Database and relaxing it with the learned potential PET-OMat"}, "ground_state": {"method": "r²SCAN+U", "program": "dft", "energy_above_hull_meV_per_atom": 1, "magnetic_order": "ferromagnetic", "kind_of_order_is_decided_in_this_method": false}, "notes_on_the_results": {"notes": ["The gap of these bands, 0.45 eV, is well under HSE06's, 2.13, but HSE06 can overstate the gaps of such compounds, so either may be the nearer.", "The real crystal may be a metal, without these band edges.", "The remaining notes are on the crystal's structure and ground state.", "The crystal's relaxation began in space group I-4m2 with 12 atoms in the primitive cell, and didn't keep that symmetry.", "The magnetic order is undecided, since the lowest states are too close to rank with confidence.", "The gap depends on the order: in r²SCAN+U and on the same k-points, another state, with opposed spins and no net moment, has a gap that is 0.15 eV wider.", "In our tests on oxides of tetravalent or pentavalent Cr, so narrow a gap in r²SCAN with a U was typically a quarter of HSE06's. So it may be several times too narrow, though the only one that we could set against measurement was too wide."], "on_the_method": {"known_error": "We have no test on magnets or on bands as narrow as its holes', whose masses depend strongly on the functional and the U, and whose real carriers often hop as small polarons."}}, "run_times": {"this_property": ["r²SCAN+U single point with band energies, 4 runs (12 atoms, 256 k-points, spin-polarised): from 19 s (bands at 64 k-points) to 41 s (bands at 320 k-points) on 16 vCPUs (AMD EPYC), summing to 2.0 min.", "BoltzTraP2, band interpolation and Boltzmann transport (12 atoms, 2 bands, 281 irreducible k-points): 5 s on 4 vCPUs (AMD EPYC).", "Together these used 33 vCPU-minutes."]}}